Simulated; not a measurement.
{"material": "amorphous SiO₂/largely crystalline HfO₂ with an oxide layer of Th", "family": "dipole layers between amorphous silica and largely crystalline hafnia", "design": {"dopant": "Th", "codopant": null, "share": 50}, "added_cations_1e14_per_cm2": {"Th": 7.26}, "method": "Learned potentials made this structure. NEP89 quenched the two films, and PET-MAD relaxed them, and then, with every mass set to 25 u, melted the middle of the stack at 5000 K, held it at 3200 K for 4.5 ps, cooled it to 1400 K in 9 ps and then to 100 K, and relaxed it. r²SCAN at 500 eV (PAW, Γ point, dipole correction) then relaxed it for up to 12 steps, towards 0.12 eV/Å. Atoms tagged 0 stayed where the potentials put them, and those tagged 2 moved as one body. The undoped stacks' and crystalline oxides' values were calculated beforehand in the DFT code, with the same PAW files. A threshold shift is the vacuum step of a blank, which is the same stack with a layer of HfO₂, less this stack's.", "check_against_measurements": "This method missed its check: for six elements, differences between mean shifts were 0.32 V off, where 0.25 was allowed and predicting no change gives 0.44. That supports a large change's direction, and not its size. The other quantities are unchecked. No measured shift was compared for Th.", "limits": "There is no silicon channel, gate metal or fixed charge, and the layer was put at the interface by hand. The potentials have no explicit long-range electrostatics. PET-MAD's energies favour large dipoles more than r²SCAN's do, so it probably exaggerates differences between layers. The slab's free faces can set its gap. The melt's height is fixed by an assumed volume for each oxide, which the added thickness mostly repeats.", "note": "This is one small glass. Its step scatters from glass to glass by 0.6 to 1.2 V, depending on the layer, so only the mean of many is a prediction. A state's shares are as the DFT code divides it among the atoms, and another division would give other shares.", "zero_of_the_shifts": "The blank only adds HfO₂ to HfO₂, which should shift nothing, yet its vacuum step lies 0.26 ± 0.05 V from that of the stack with no layer, for an unknown cause. So the zero of these shifts is unsure by about that much, and those from the blank were mostly more negative than the measured ones.", "threshold_shift_of_all_cells_V": {"mean": -0.469, "standard_error": 0.066, "cells": 127, "mean_from_the_stack_with_no_layer": -0.197}, "r2SCAN": {"vacuum_step_hafnia_less_silica_eV": -0.486, "slab_gap_eV": 4.194, "highest_filled_state_shares": {"O": 0.95, "Si": 0.0, "Hf": 0.04, "Th": 0.0}, "lowest_empty_state_shares": {"O": 0.52, "Si": 0.05, "Hf": 0.05, "Th": 0.38}, "threshold_shift_V": -0.31, "largest_force_left_eV_per_angstrom": 0.438, "dopants": {"Th": {"effective_coordination_number": 5.39, "oxygen_bond_angstrom": 2.317, "share_of_its_oxygens_on_Si": 0.33, "share_of_its_oxygens_on_Hf": 0.58}}, "Si_O_Si_bridges": 41, "oxygens_on_one_Si": 14, "O_O_bonds": 0}, "structure_from_the_learned_potentials": {"cell_angstrom": [10.5, 10.5, 30.0], "elements": "O Si O O Si O O O Si O O O Si Si O O Si O O Si Si Si O O O O O O O Si Si O O Si O Si Si O Si O O O O O O O Si O O Si O Si O Si O Si O O O Si O O O Si O O Si Si O O O O O O Hf O O Hf O Hf O Hf O O Hf O O O O O O Hf O O Hf Hf O O Hf O Hf O O O O O O Hf Hf Hf O Hf O Hf Hf O Hf O O O O Hf O O O Hf Hf O O Hf O O O Hf O O Hf O O O Hf O O O Th Th O Th Th O O O Th O O Th Th O O Th O O O O O O O O", "tags": "111010011110011110000000011011011100110100001000111110100110100100001011222122221211212122112121111122112111112221121122112212211222121112221221111111111111111111111111", "positions_angstrom": [[0.278, 9.01, 12.69], [9.369, 9.747, 12.302], [5.962, 6.151, 9.28], [5.727, 4.44, 7.501], [5.752, 8.226, 11.329], [9.86, 3.636, 6.101], [4.069, 10.345, 7.84], [7.199, 7.999, 10.572], [7.013, 1.743, 15.756], [6.746, 3.843, 9.872], [5.656, 7.013, 12.433], [3.89, 1.062, 5.497], [5.192, 7.603, 6.285], [6.167, 2.521, 10.598], [0.687, 5.131, 10.374], [3.138, 5.885, 9.483], [1.527, 6.282, 9.567], [2.062, 2.992, 5.85], [9.553, 6.292, 6.259], [6.739, 4.906, 8.658], [4.602, 10.347, 6.294], [10.162, 10.208, 6.727], [0.714, 2.523, 8.037], [4.682, 3.587, 5.413], [3.867, 2.398, 7.756], [4.712, 5.492, 14.323], [2.327, 9.911, 11.483], [0.279, 1.008, 5.93], [8.995, 2.106, 9.739], [8.36, 8.592, 9.601], [3.622, 2.554, 6.136], [1.411, 7.617, 10.524], [4.973, 2.805, 11.654], [5.691, 6.785, 14.046], [6.201, 0.14, 6.462], [4.479, 6.776, 9.129], [1.643, 8.487, 11.907], [9.534, 0.89, 12.317], [4.22, 1.172, 8.782], [3.185, 1.185, 9.94], [7.399, 4.626, 5.525], [4.439, 8.884, 5.587], [8.222, 4.952, 7.972], [5.248, 6.187, 5.49], [5.677, 1.456, 9.462], [1.017, 6.368, 7.966], [5.783, 4.693, 5.908], [9.318, 7.638, 8.595], [9.752, 5.956, 12.577], [0.124, 4.776, 11.89], [5.465, 9.65, 12.012], [2.105, 0.969, 11.081], [1.538, 0.056, 18.935], [8.778, 4.847, 6.425], [2.502, 1.912, 12.312], [7.301, 9.563, 6.965], [8.658, 9.953, 6.186], [0.722, 1.339, 10.38], [2.383, 7.775, 13.141], [10.303, 7.266, 7.35], [7.332, 1.991, 11.605], [10.142, 0.188, 8.281], [4.367, 7.405, 7.656], [8.932, 2.1, 11.393], [7.586, 9.566, 8.567], [0.325, 8.695, 6.697], [10.347, 1.604, 9.048], [0.586, 2.57, 6.422], [9.661, 3.452, 11.886], [6.732, 8.081, 6.562], [9.233, 9.394, 10.707], [4.548, 7.949, 10.247], [8.753, 9.371, 22.573], [5.254, 6.648, 22.772], [1.755, 8.122, 24.158], [7.047, 8.003, 20.532], [3.496, 1.726, 24.581], [0.0, 0.286, 23.051], [5.247, 4.118, 22.575], [0.001, 5.534, 23.058], [2.618, 0.014, 14.345], [5.256, 8.121, 24.162], [5.068, 5.064, 18.753], [0.383, 1.99, 17.31], [7.002, 0.284, 23.059], [5.083, 7.727, 18.865], [7.0, 1.724, 24.587], [0.174, 2.743, 20.376], [0.004, 9.417, 24.525], [1.752, 6.647, 22.77], [9.939, 7.539, 15.388], [8.699, 3.834, 20.42], [1.75, 1.398, 22.766], [8.767, 10.375, 18.897], [8.748, 2.87, 24.162], [1.764, 9.176, 20.452], [3.526, 10.462, 20.835], [3.916, 2.939, 14.377], [7.004, 1.192, 19.158], [8.524, 1.553, 15.121], [1.748, 2.87, 24.159], [7.007, 9.417, 24.535], [3.135, 2.75, 17.019], [3.348, 2.737, 20.186], [3.503, 6.978, 24.581], [5.382, 10.264, 18.821], [5.432, 2.457, 18.657], [5.224, 3.771, 20.343], [10.302, 1.205, 19.1], [3.399, 6.509, 19.185], [0.0, 1.723, 24.583], [3.502, 5.534, 23.056], [8.753, 6.648, 22.771], [4.859, 8.309, 16.858], [1.792, 3.936, 20.525], [8.751, 1.401, 22.769], [0.088, 6.528, 19.39], [8.63, 2.433, 18.927], [3.506, 9.42, 24.533], [0.005, 6.975, 24.586], [8.992, 5.177, 18.915], [8.811, 9.096, 20.47], [5.259, 9.368, 22.576], [5.252, 1.397, 22.773], [7.006, 5.196, 20.782], [8.755, 8.121, 24.159], [7.001, 5.533, 23.06], [0.004, 5.247, 20.98], [6.033, 0.886, 14.768], [3.501, 0.284, 23.056], [6.991, 4.166, 24.536], [1.758, 9.369, 22.572], [1.729, 5.184, 18.952], [5.248, 2.872, 24.161], [7.002, 0.003, 20.893], [10.446, 0.022, 20.923], [5.216, 9.109, 20.483], [8.742, 4.12, 22.578], [7.005, 6.974, 24.587], [1.748, 4.119, 22.576], [9.157, 5.98, 14.46], [10.493, 4.166, 24.532], [3.497, 4.169, 24.533], [0.058, 7.965, 20.831], [8.411, 9.435, 15.714], [1.722, 8.809, 15.178], [9.073, 7.764, 18.818], [0.127, 2.205, 15.284], [3.561, 4.191, 12.743], [3.534, 5.243, 20.898], [7.144, 0.771, 17.052], [3.457, 7.947, 20.683], [3.522, 1.071, 18.439], [8.34, 9.316, 13.462], [7.212, 6.388, 14.526], [7.148, 6.557, 18.819], [4.573, 4.176, 16.452], [1.71, 7.732, 18.86], [6.941, 8.153, 16.935], [4.436, 0.682, 13.309], [6.531, 3.249, 16.013], [0.019, 10.234, 15.591], [9.822, 4.26, 15.143], [6.922, 2.692, 20.69], [3.356, 9.581, 16.806], [3.803, 6.59, 16.994], [1.404, 4.489, 12.835], [5.121, 8.076, 14.852]]}, "structure_after_r2SCAN": {"cell_angstrom": [10.5, 10.5, 30.0], "elements": "O Si O O Si O O O Si O O O Si Si O O Si O O Si Si Si O O O O O O O Si Si O O Si O Si Si O Si O O O O O O O Si O O Si O Si O Si O Si O O O Si O O O Si O O Si Si O O O O O O Hf O O Hf O Hf O Hf O O Hf O O O O O O Hf O O Hf Hf O O Hf O Hf O O O O O O Hf Hf Hf O Hf O Hf Hf O Hf O O O O Hf O O O Hf Hf O O Hf O O O Hf O O Hf O O O Hf O O O Th Th O Th Th O O O Th O O Th Th O O Th O O O O O O O O", "tags": "111010011110011110000000011011011100110100001000111110100110100100001011222122221211212122112121111122112111112221121122112212211222121112221221111111111111111111111111", "positions_angstrom": [[0.331, 8.882, 12.674], [9.391, 9.609, 12.314], [5.969, 6.16, 9.271], [5.727, 4.44, 7.501], [5.718, 8.225, 11.361], [9.86, 3.636, 6.101], [4.069, 10.345, 7.84], [7.14, 8.07, 10.546], [7.343, 1.642, 15.583], [6.718, 3.83, 9.866], [5.785, 6.857, 12.309], [3.89, 1.062, 5.497], [5.192, 7.603, 6.285], [6.216, 2.458, 10.571], [0.656, 4.95, 10.133], [3.171, 5.81, 9.456], [1.539, 6.168, 9.511], [2.062, 2.992, 5.85], [9.553, 6.292, 6.259], [6.739, 4.906, 8.658], [4.602, 10.347, 6.294], [10.162, 10.208, 6.727], [0.714, 2.523, 8.037], [4.682, 3.587, 5.413], [3.867, 2.398, 7.756], [5.194, 5.183, 14.126], [2.291, 9.77, 11.311], [0.279, 1.008, 5.93], [8.991, 2.083, 9.735], [8.353, 8.582, 9.598], [3.622, 2.554, 6.136], [1.382, 7.453, 10.5], [4.98, 2.701, 11.58], [6.094, 6.53, 13.884], [6.201, 0.14, 6.462], [4.479, 6.776, 9.129], [1.662, 8.367, 11.83], [9.537, 0.749, 12.293], [4.22, 1.172, 8.782], [3.159, 1.178, 9.905], [7.399, 4.626, 5.525], [4.439, 8.884, 5.587], [8.222, 4.952, 7.972], [5.248, 6.187, 5.49], [5.7, 1.411, 9.428], [1.017, 6.368, 7.966], [5.783, 4.693, 5.908], [9.318, 7.638, 8.595], [9.994, 5.816, 12.456], [0.272, 4.623, 11.699], [5.358, 9.596, 12.123], [2.092, 0.852, 11.031], [1.618, -0.887, 18.497], [8.778, 4.847, 6.425], [2.479, 1.716, 12.298], [7.301, 9.563, 6.965], [8.658, 9.953, 6.186], [0.709, 1.299, 10.369], [2.488, 7.675, 13.023], [10.303, 7.266, 7.35], [7.382, 1.977, 11.593], [10.142, 0.188, 8.281], [4.367, 7.405, 7.656], [8.989, 1.999, 11.4], [7.586, 9.566, 8.567], [0.325, 8.695, 6.697], [10.347, 1.604, 9.048], [0.586, 2.57, 6.422], [9.797, 3.318, 11.871], [6.732, 8.081, 6.562], [9.282, 9.293, 10.708], [4.496, 7.902, 10.292], [8.834, 8.468, 22.118], [5.334, 5.745, 22.317], [1.835, 7.219, 23.703], [7.175, 7.117, 20.092], [3.576, 0.823, 24.127], [0.081, -0.618, 22.597], [5.328, 3.215, 22.121], [0.081, 4.631, 22.604], [2.301, 0.07, 14.413], [5.337, 7.218, 23.708], [5.113, 4.215, 18.372], [1.02, 1.44, 17.388], [7.082, -0.619, 22.604], [5.198, 6.833, 18.562], [7.08, 0.82, 24.132], [0.21, 1.835, 20.059], [0.084, 8.514, 24.07], [1.832, 5.744, 22.315], [10.233, 7.171, 15.286], [8.814, 2.933, 19.988], [1.831, 0.495, 22.311], [8.83, 9.492, 18.326], [8.828, 1.967, 23.708], [1.867, 8.27, 20.012], [3.632, 9.579, 20.373], [3.794, 3.028, 14.044], [7.074, 0.371, 18.722], [8.846, 1.538, 15.007], [1.829, 1.966, 23.704], [7.088, 8.514, 24.08], [3.486, 1.898, 16.372], [3.396, 1.875, 19.775], [3.584, 6.075, 24.127], [5.455, 9.355, 18.259], [5.475, 1.574, 18.329], [5.297, 2.898, 19.943], [10.433, 0.335, 18.711], [3.488, 5.65, 18.793], [0.081, 0.82, 24.128], [3.582, 4.631, 22.602], [8.833, 5.745, 22.316], [5.01, 7.702, 16.679], [1.83, 3.059, 20.07], [8.831, 0.498, 22.315], [0.191, 5.652, 18.932], [8.76, 1.528, 18.492], [3.586, 8.517, 24.079], [0.086, 6.072, 24.131], [9.108, 4.279, 18.495], [8.899, 8.202, 19.98], [5.34, 8.465, 22.122], [5.332, 0.494, 22.318], [7.075, 4.3, 20.339], [8.835, 7.218, 23.705], [7.082, 4.63, 22.605], [0.112, 4.371, 20.526], [6.054, 1.405, 14.581], [3.582, -0.619, 22.601], [7.072, 3.263, 24.082], [1.838, 8.466, 22.118], [1.834, 4.312, 18.495], [5.328, 1.969, 23.707], [7.068, -0.879, 20.403], [10.482, -0.858, 20.455], [5.317, 8.264, 20.04], [8.823, 3.217, 22.124], [7.086, 6.071, 24.133], [1.829, 3.216, 22.121], [9.547, 5.596, 14.343], [10.574, 3.263, 24.078], [3.577, 3.266, 24.079], [0.148, 7.077, 20.378], [8.466, 8.889, 15.78], [1.666, 8.549, 15.077], [9.186, 6.87, 18.352], [0.574, 1.78, 15.272], [3.827, 4.409, 12.457], [3.59, 4.355, 20.472], [7.229, 0.281, 16.536], [3.53, 7.059, 20.287], [3.508, 0.353, 17.996], [8.41, 9.119, 13.48], [7.622, 6.124, 14.28], [7.24, 5.619, 18.398], [4.788, 3.596, 16.051], [1.817, 6.862, 18.41], [7.062, 7.403, 16.795], [4.292, 0.758, 13.412], [6.997, 3.099, 16.251], [0.012, 9.892, 15.747], [10.428, 3.995, 15.008], [7.044, 1.805, 20.261], [3.472, 8.959, 16.396], [3.992, 5.9, 16.619], [1.684, 4.461, 12.444], [5.553, 7.794, 14.729]]}, "run_times": ["melt and quench of 2 cells with the learned potential PET-MAD, 64 runs (168 atoms): 2,776 to 5,001 s each on 4 vCPUs (AMD EPYC, Intel Xeon).", "r²SCAN relaxation, 127 runs (168 atoms): 162 to 802 s each on 16 vCPUs (AMD EPYC, Intel Xeon).", "HSE06 single point, 4 runs (168 atoms): 509 to 933 s each on 16 vCPUs (AMD EPYC, Intel Xeon)."]}